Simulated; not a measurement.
{"formula": "Ca4Ag2Au5", "space_group": "P2/m", "property": "orbital make-up of the electronic states", "method": {"name": "r²SCAN, with Löwdin's projections of the states", "program": "our DFT code", "known_error": "In our tests on 61 crystals, our DFT code and VASP agreed within 0.05 eV on a centre and 1 point on a share nine times in ten, but another choice of orbitals often changes a share by 10 to 60% of itself, and typically moves a centre by 0.1 eV, or by 0.3 for an early metal's d and 0.7 for a metal's p."}, "notes": ["Our DFT code projects the states on free atoms' orbitals, made orthogonal by Löwdin's method, and our own script averages over energy, so counts and shares are approximate.", "A shell's centre is the mean energy of the middle 80% of its filled states, over all its element's atoms, and its marks are the means around their 10% and 90% points. Its count includes its share of the bonds, so a formally empty shell has one too.", "Energies are from the Fermi level, and states are counted down to −12 eV. A shell may have gaps between its marks, so its centre is a mean and needn't be a level. Weight in a distant band can pull a mark far out, and the centre too.", "Densities of states are of both spins, and are converged to about 5%, except beside narrow peaks and in dips. Those at the Fermi level are averaged over about 0.1 eV, so beside a steep edge they take in its tail.", "The empty d shell of Ca is projected on for the shares, and not for the counts.", "The d shell of Ca is wide enough to take in part of the neighbours' states, so its weight at the Fermi level can be too high.", "These states are calculated without spin–orbit coupling, which would split Au 5d."], "caution": "Some of these results are doubtful; see the notes after them.", "values": {"filled_shells": {"Ag 4d": {"electrons_per_atom": 9.9, "centre_eV": -5.18, "lower_mark_eV": -6.2, "upper_mark_eV": -3.9}, "Au 5d": {"electrons_per_atom": 9.8, "centre_eV": -4.64, "lower_mark_eV": -5.7, "upper_mark_eV": -3.5}}, "states_at_the_fermi_level_per_eV_per_atom": 0.32, "mean_states_per_eV_per_atom_in_ranges_from_the_fermi_level": {"−1.5 to 0 eV": 0.27, "−0.3 to 0 eV": 0.31, "0 to 0.3 eV": 0.36, "0 to 1.5 eV": 0.5}, "shares_at_the_fermi_level_percent": {"Ca 3d": 34, "Au 5d": 6, "Ag 4d": 2, "the rest": 59}, "states_at_the_fermi_level_per_eV_per_atom_of_its_element": {"Ca 3d": 0.3, "Ag 4d": 0.033, "Au 5d": 0.041}}, "structure": {"cell": {"a": 7.551, "b": 3.975, "c": 8.538, "beta": 90.11}, "sites": [["Ca", "2m", 0.2364, 0, 0.6215], ["Ca", "2m", 0.2685, 0, 0.1272], ["Ag", "2n", 0.418, 0.5, 0.3649], ["Au", "1b", 0, 0.5, 0], ["Au", "2n", 0.0597, 0.5, 0.3423], ["Au", "2n", 0.3587, 0.5, 0.8807]], "relaxed_in": "r²SCAN", "starting_structure": "a calculated one from the Alexandria database"}, "ground_state": {"method": "r²SCAN", "program": "our DFT code", "energy_above_hull_meV_per_atom": 68, "magnetic_order": "none"}, "notes_on_the_results": {"notes": ["Within 1.5 eV of the Fermi level the density of states, per eV and atom and averaged over about 0.1 eV, is highest (0.63) at +1.40 eV. Within 1.5 eV of the Fermi level it is lowest (0.24) at −1.20 eV.", "The rest of the states lies in shells that aren't named, such as most elements' outer s, or in no orbital, as between the atoms. At the Fermi level it is so large that the named shells are a poor description. Most metals' empty p shells aren't projected on, so their neighbours' counts and shares take in part of that weight."]}, "run_times": {"this_property": ["Our DFT code, r²SCAN single point with density of states, 2 runs (11 atoms, 180 k-points, 1,224-point k-mesh for the density of states): 33 to 78 s each on 16 vCPUs.", "Of these, the runs added for the analysis of the shells (methods run: r²SCAN) used 21 vCPU-minutes.", "Of these, the runs added for the analysis of the Fermi level (methods run: r²SCAN) used 8.8 vCPU-minutes.", "A calculation may also rest on runs that weren't added for it."]}}